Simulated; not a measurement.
{"formula": "EuCuTeO6", "space_group": "P-31c", "property": "refractive index and optical absorption", "method": {"name": "r²SCAN by independent particles, moved to HSE06's gap, without excitons, local fields, phonons or spin–orbit coupling", "program": "dft", "known_error": "We have no test on magnets, and in our tests on 54 other crystals with direct gaps over 1.2 eV, it missed the refractive index measured below the gap by 3% on average."}, "notes": ["Spin–orbit coupling, which is left out, splits a partly filled f shell, and may change the gap and this spectrum markedly.", "HSE06 can hold up moments and open a false gap in a compound of more than divalent copper that is really a metal.", "The onsets share the error of HSE06's gap. In our tests on 44 magnetic insulators of 3d metals, HSE06 missed the measured gap, mostly an edge of absorption, by 0.7 eV on average, and was usually too wide.", "The remaining notes are on the crystal's structure and ground state.", "r²SCAN puts Eu's filled 4f levels too high, which narrows the gap of a compound of divalent Eu or closes it, and its volume can be 5% too small. It also binds trivalent Eu too weakly, by about 0.6 eV for each Eu atom beyond its usual error, in our test against measurement.", "Beside the open 4f shell of trivalent Ce, Eu or Yb, the gap in r²SCAN usually opens at the 4f levels, and was 4 to 8 times too narrow in our tests on five oxides.", "r²SCAN can choose the wrong magnetic order, or give one to a crystal that really has none."], "caution": "Some of these results are doubtful; see the notes after them.", "values": {"refractive_index_at_long_wavelengths": 2.15, "electronic_permittivity": 4.61, "refractive_index_at_589_nm": 2.29, "refractive_index_at_589_nm_by_polarisation": {"across c": 2.33, "along c": 2.21}, "birefringence_at_long_wavelengths": 0.167, "birefringence_at_589_nm": 0.241, "abbe_number": 7.6, "onset_of_direct_absorption_at_1_per_μm_eV": 2.94, "onset_above_band_gap_eV": 0.06, "onset_of_direct_absorption_at_10_per_μm_eV": 3.0, "direct_absorption_at_589_nm_per_μm": 0, "efficiency_of_an_ideal_solar_cell_0.5_μm_thick_by_direct_absorption_percent": 5.3}, "structure": {"cell": {"a": 5.1, "c": 10.071}, "sites": [["Eu", "2b", 0, 0, 0], ["Cu", "2c", "1/3", "2/3", 0.25], ["Te", "2d", "2/3", "1/3", 0.25], ["O", "12i", 0.0079, 0.3708, 0.6423]], "relaxed_in": "r²SCAN", "starting_structure": "a guess, made by putting other elements into another crystal's structure, and relaxing or resizing it with learned potentials"}, "ground_state": {"method": "r²SCAN", "program": "dft", "energy_above_hull_meV_per_atom": 0, "magnetic_order": "antiferromagnetic"}, "notes_on_the_results": {"notes": ["Every transition is moved up by 2.53 eV, which makes the least direct gap 2.91 eV, as in HSE06. The band gap in HSE06 is 2.88 eV, and without phonons nothing is absorbed between the two.", "The transition across r²SCAN's least direct gap is forbidden or nearly so: its Kane energy 2|p|²/m is under 0.01 eV. No transition at that point up to 3.0 eV higher has a mean Kane energy of 1 eV. But absorption is strong just above that gap, so the transition across the least direct gap doesn't describe the edge.", "The polarisations' onsets lie close together: their spread, from where one reaches 1 per μm to where all do, is 0.07 eV.", "Up to 10 eV, the mean ε₂, smoothed by 0.1 eV, has peaks of 4.7 at 3.2 eV, 5.9 at 4.9 eV, 2.2 at 6.8 eV and 1.7 at 8.0 eV.", "Sunlight (AM1.5G) offers 2.5 mA/cm² above the band gap of 2.88 eV, of which a film 500 nm thick on a mirror, with no reflection at its front, absorbs 2.2. With only the radiative loss of a perfect absorber with that gap, a film's efficiency would be 5.3%. That is as uncertain as the absorption near the edge.", "The shift exceeds the gap that it corrects, so the strength of the absorption near the edge is uncertain. Where that absorption is strong, the index is uncertain too, even at long wavelengths. In a magnet one shift for all transitions is crude, and those within an ion's own shell, which colour many such crystals, are missing. Its magnetic order, with its orbitals, has less symmetry than the given structure, and so adds to any difference between polarisations. Domains, or warmth, would average that part out. If p, d or f levels of Te form a band edge, spin–orbit coupling mixes them, which can brighten a weak or forbidden transition, though not one that parity forbids. r²SCAN misplaces the f levels of Eu, so the transitions from or to them are unreliable.", "The order of its spins splits polarisations that the given structure makes alike, so the spread of the onsets is unsure, and the birefringence may owe something to that order.", "The remaining notes are on the crystal's structure and ground state.", "Its Eu has a moment of about 6 μB, which marks it as trivalent, or nearly so. The real trivalent ion has no moment in its ground state, since its orbital moment, which is left out here, cancels its spin. r²SCAN also puts its one empty majority-spin 4f level at or just above the Fermi level, which closes any real gap or makes it far too narrow.", "In its magnetic order, a distortion strains the crystal by up to 0.3% and shifts atoms by up to 0.02 Å, which is averaged out in the structure that is given.", "The ground state's band edges weren't searched for again with spin–orbit coupling, so its gap with that may be too wide."]}, "run_times": {"this_property": ["HSE06 single point with band energies (36 atoms, 16 k-points, bands at 5 k-points, spin-polarised): 48 s on 32 vCPUs (AMD EPYC).", "r²SCAN single point with independent-particle optics (36 atoms, 90 k-points, 45-point k-mesh for the optics, 325 bands, k·p interpolation between the k-points, spin-polarised): 2.3 min on 16 vCPUs (AMD EPYC).", "r²SCAN single point with independent-particle optics (36 atoms, 90 k-points, 1 k-point for the optics, 89 empty bands, spin-polarised): 2.8 min on 16 vCPUs (AMD EPYC).", "Together these used 1.8 vCPU-hours."]}}